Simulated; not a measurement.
{"formula": "Cu2CdGeTe3S", "space_group": "Cm", "property": "doping limits", "method": {"name": "r²SCAN+rVV10 supercells of the charged native defects, at one k-point, corrected for their size, and set against HSE06's band edges", "program": "VASP 6.6.1, with our DFT code for the band edges and the permittivity, and pydefect 0.10.1 for the correction", "known_error": "Where two crystals' limits differed by 0.75 eV or more, the one with the lower value had reached the higher measured carrier density in 26 of 26 p-type pairs, mostly against three oxides, and 36 of 47 n-type ones, and in wide gaps the limits can be too hopeful by 0.7 eV or more."}, "notes": ["A limit is the Fermi level at which the first of these native defects costs nothing, and says nothing of whether a dopant dissolves or is shallow.", "The remaining notes are on the crystal's structure and ground state.", "The ground state's two gaps alone don't show whether spin–orbit coupling has inverted the bands.", "r²SCAN+rVV10 puts Cu's and Ag's filled d levels too high, so such a compound's gap is typically 0.6 to 1.1 eV too narrow, and can close."], "structure": {"cell": {"a": 8.445, "b": 8.477, "c": 7.086, "beta": 125.56}, "sites": [["Cu", "4b", 0, 0.2242, 0], ["Cd", "2a", 0.4713, 0, 0.4572], ["Ge", "2a", 0.0076, 0, 0.4664], ["Te", "2a", 0.6253, 0, 0.1921], ["Te", "4b", 0.1309, 0.2377, 0.7524], ["S", "2a", 0.0962, 0, 0.2144]], "relaxed_in": "r²SCAN+rVV10", "starting_structure": "a calculated one from the Open Quantum Materials Database"}, "values": {"host_band_gap_eV": 0.76, "p_type_limit_above_valence_band_eV": -0.14, "n_type_limit_below_conduction_band_eV": 0.3, "growth_for_these_limits": "the best for each doping"}, "ground_state": {"method": "r²SCAN+rVV10", "program": "our DFT code", "energy_above_hull_meV_per_atom": 34, "magnetic_order": "none"}, "notes_on_the_results": {"notes": ["The limits are from vacancies of Cu, Cd, Ge, Te and S; interstitial Cu, Cd, Ge, Te and S; the antisites S on Cu, S on Cd, S on Ge, Te on Cu, Te on Cd, Te on Ge, Cu on S, Cu on Te, Cd on S, Cd on Te, Cd on Cu, Ge on Cu, Ge on Cd, Cu on Cd, Cu on Ge, Cd on Ge, Ge on S and Ge on Te. Net charges are in brackets, with any spin. With its electrons paired, each is taken at its usual charges, or, if it has none, at growing charges of both signs, up to one that is too great for it, and beyond 4 only as far as its ions' full charges lead. Unpaired electrons are tried where one of those states has a level for them. A listed state needn't be the defect's stable one anywhere in the gap, and at a high charge may include carriers that the host traps beside it. The supercell has 48 atoms, and its images lie 11.0 Å apart. There, at one mean-value k-point, away from Γ, VASP relaxed 122 defect structures with PBEsol, and then, with r²SCAN+rVV10, each defect's best at each charge that it held. A relaxation stops, often at its first step in the second functional, once it is predicted to gain under 4 meV more in the first or 8 meV in the second, and that gain is counted. One that runs out of steps may have up to 50 meV left. The size correction (after Kumagai and Oba) uses a static permittivity of 12.4 to 13.9 by axis, from our DFT code's perturbation theory with r²SCAN. That functional gives this crystal a direct gap of only 0.28 eV, so the permittivity is a rough one, from a coarse k-mesh that avoids the points of high symmetry.", "Aligned by the mean electrostatic potential, HSE06's valence-band top lies 0.43 eV below r²SCAN+rVV10's, and its conduction-band bottom 0.12 eV above r²SCAN+rVV10's, whose gap is 0.21 eV with the supercell's settings. These values leave out spin–orbit coupling, which narrows the ground state's gap by 0.08 eV. The chemical potentials are bounded by the crystal's competing phases, calculated in our DFT code with r²SCAN+rVV10 at 0 K. Any lower form of its own formula is ignored. These energies put the crystal 34 meV per atom above its competing phases of other formulas, so it is taken as level with them, which narrows the chemical potentials' range or fixes them.", "p-type limit: −0.14 eV, counted from the valence-band top into the gap, and so inside the band. Only with the Fermi level there would Cd on Cu (+) cost nothing. By HSE06's edges that is too near the edge to tell whether p-type doping is hindered. This is with chemical potentials, counted from the elements at 0 K, of −0.27 eV for Cu, −1.03 eV for Cd, −0.14 eV for Ge, 0.00 eV for Te and −0.63 eV for S, in equilibrium with elemental Te, solid CdTe from the Materials Project, solid GeTe from Alexandria, solid Cu₅Ge₂S₇ (structure by analogy) and solid Cu₃GeTe₄ (structure by analogy). The limit depends on how stable solid GeTe and solid Cu₃GeTe₄ really are, for which only a predicted structure was used.", "In that growth, with the Fermi level at the valence-band top, the formation energies, in the order in which the donors would pin it, are 0.14 eV for Cd on Cu (+), 0.49 eV for Ge on Cd (2+), 2.01 eV for Ge on Cu (3+), 0.86 eV for interstitial Cu (+), 1.73 eV for interstitial Cd (2+), 0.88 eV for Ge on Cu (+), 0.92 eV for Ge on Cd (+, spin 1/2), 2.91 eV for Te on Cu (3+), 2.08 eV for interstitial Ge (2+), 2.10 eV for Te on Ge (2+), 2.11 eV for Te on Cd (2+), 2.16 eV for Te on Cu (2+, spin 1/2), 2.95 eV for Cd on Te (2+), 2.98 eV for Cd on S (2+), 3.14 eV for S on Ge (2+), 1.63 eV for Te on Cu (+), 1.73 eV for Te on Ge (+, spin 1/2), 2.32 eV for interstitial Cd (+, spin 1/2), 2.60 eV for interstitial Ge (+, spin 1/2), 2.67 eV for Cd on Te (+, spin 1/2), 2.67 eV for Cd on S (+, spin 1/2), 2.75 eV for S on Ge (+, spin 1/2), 2.94 eV for S on Cu (+), 2.99 eV for Cu on S (+) and 3.19 eV for Cu on Te (+). Where a defect costs more at a greater charge, by these energies it never takes that charge with the Fermi level in the gap. Cd on Cu (+) has 1 S at 2.54 Å and 3 Te at 2.77 to 2.84 Å, where Cu had 1 S at 2.27 Å and 3 Te at 2.56 to 2.60 Å.", "n-type limit: 0.30 eV, counted from the conduction-band bottom into the gap. With the Fermi level there, the Cu vacancy (−) and Cu on Cd (−) cost nothing. This is with chemical potentials, counted from the elements at 0 K, of −0.19 eV for Cu, −0.96 eV for Cd, −0.06 eV for Ge, −0.08 eV for Te and −0.71 eV for S, in equilibrium with solid CdTe from the Materials Project, solid GeTe from Alexandria, solid Cu₅Ge₂S₇ (structure by analogy) and solid Cu₃GeTe₄ (structure by analogy). The limit depends on how stable solid GeTe and solid Cu₃GeTe₄ really are, for which only a predicted structure was used.", "In that growth, with the Fermi level at the conduction-band bottom, the formation energies, in the order in which the acceptors would pin it, are −0.30 eV for the Cu vacancy (−), −0.30 eV for Cu on Cd (−), −0.09 eV for the Cd vacancy (2−), 0.48 eV for Cd on Ge (2−), 0.53 eV for Cu on Ge (2−, spin 1/2), 0.90 eV for Cu on Ge (3−), 0.97 eV for Ge on Te (2−), 1.65 eV for the Ge vacancy (3−, spin 1/2), 2.29 eV for the Ge vacancy (4−), 2.12 eV for Cu on Te (3−), 3.18 eV for Cd on Te (4−), 1.70 eV for Ge on S (2−), 1.72 eV for the S vacancy (2−), 1.79 eV for the Ge vacancy (2−, spin 1), 1.81 eV for the Te vacancy (2−), 2.97 eV for Cu on S (3−), 2.15 eV for Cd on Te (2−), 2.48 eV for Cu on Te (2−, spin 1/2), 2.66 eV for interstitial S (2−), 1.45 eV for Ge on S (−, spin 1/2), 3.43 eV for interstitial Te (2−), 2.17 eV for Cu on S (−), 2.28 eV for the Te vacancy (−, spin 1/2), 2.44 eV for interstitial S (−, spin 1/2), 2.69 eV for the Ge vacancy (−, spin 1/2), 2.90 eV for interstitial Te (−, spin 1/2) and 3.01 eV for Cu on Te (−). Where a defect costs more at a greater charge, by these energies it never takes that charge with the Fermi level in the gap. Around the Cu vacancy (−), its nearest S (at first 2.27 Å away) moves by under 0.05 Å on average, and its 3 nearest Te (at first 2.56 to 2.60 Å away) move about 0.15 Å inwards.", "The S vacancy (2+), the S vacancy (+), the Te vacancy (2+), the Te vacancy (+), interstitial Ge (4+), interstitial Ge (3+), S on Cu (3+), S on Cu (2+), S on Cd (4+), S on Cd (2+), S on Cd (3+), S on Cd (+), Te on Cd (4+), Te on Cd (+), Te on Cd (3+), Cu on S (3+), Cu on S (2+), Cu on Te (3+), Cu on Te (2+), Cd on S (4+), Cd on S (3+), Cd on Te (4+), Cd on Te (3+) and Ge on Cu (2+) are left out, since each doesn't hold that charge here, and takes electrons from the valence band or from distant atoms. Cd on S (2−) and Cd on S (−) are left out, since each doesn't hold that charge here, and gives electrons to the conduction band or to distant atoms. Whether a defect holds a charge was tested only in PBEsol or r²SCAN, so a state that is left out might be held with the Fermi level between r²SCAN's band edge and HSE06's. The p-type limit lies beyond r²SCAN's own band edge, so such a state could pin the Fermi level sooner. A hole or an electron in a wide orbital that is made of a band's own states is taken to move with that band's edge from r²SCAN to HSE06. The formation energies above include that change, which is 0.86 eV for S on Cu (+), 0.86 eV for S on Ge (2+), 0.43 eV for S on Ge (+, spin 1/2), 0.86 eV for Te on Cu (3+), 0.43 eV for Te on Cu (2+, spin 1/2), 0.86 eV for Te on Cd (2+), 0.86 eV for Te on Ge (2+), 0.43 eV for Te on Ge (+, spin 1/2), 0.86 eV for Cu on S (+), 0.86 eV for Cu on Te (+), 0.86 eV for Cd on S (2+), 0.43 eV for Cd on S (+, spin 1/2), 0.86 eV for Cd on Te (2+), 0.43 eV for Cd on Te (+, spin 1/2), 0.86 eV for Ge on Cu (3+), 0.43 eV for Ge on Cd (+, spin 1/2), 0.43 eV for the Te vacancy (−, spin 1/2), 0.43 eV for the Ge vacancy (2−, spin 1), 1.29 eV for the Ge vacancy (−, spin 1/2), 0.24 eV for interstitial Te (2−), 0.12 eV for interstitial Te (−, spin 1/2), 0.86 eV for Cu on Te (−) and 0.43 eV for Cu on Te (2−, spin 1/2)."]}, "run_times": {"this_property": ["Our DFT code, r²SCAN single point, 2 runs (8 atoms): 8 s (48 k-points) and 20 s (200 k-points) on 4 vCPUs (AMD EPYC).", "Our DFT code, r²SCAN single point with band energies (8 atoms, 120 k-points, bands at 172 k-points): 15 s on 16 vCPUs (AMD EPYC).", "Our DFT code, r²SCAN single point with band energies, 2 runs (8 atoms): 13 s (120 k-points, bands at 10 k-points) and 16 s (100 k-points, bands at 4 k-points) on 4 vCPUs.", "Our DFT code, HSE06 single point with band energies, 2 runs (8 atoms, 75 k-points): 62 s (bands at 3 k-points) and 2.4 min (bands at 5 k-points) on 16 vCPUs.", "Our DFT code, HSE06 single point (8 atoms, 75 k-points): 70 s on 16 vCPUs (AMD EPYC).", "Our DFT code, r²SCAN DFPT permittivity and Born charges with their ground state (8 atoms, 45 k-points): 10 min on 4 vCPUs (Intel Xeon 6975P-C).", "Our DFT code, r²SCAN DFPT Γ-point phonons with their ground state (8 atoms, 45 k-points): 47 min on 4 vCPUs (Intel Xeon 6975P-C).", "pydefect, finite-size charge corrections, 175 runs: 2 to 4 s each on 4 vCPUs (AMD EPYC), summing to 7.8 min.", "Its runs, timed or not, include those on the perfect crystal, and any on an element, but not those behind its hull of competing phases."]}}